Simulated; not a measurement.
{"formula": "Y2MnCuC", "space_group": "P4/mmm", "property": "optical response and colour of a metal", "method": {"name": "r²SCAN", "program": "dft", "known_error": "In our tests on 21 metals, its reflectance near 633 nm missed the measured one by 4 percentage points in the median, but by 19 to 28 in copper, TiN and AuAl₂, and in an earlier test by 38 in VN."}, "notes": ["The spectrum is that of independent particles, without local fields or spin–orbit coupling. The free electrons' damping isn't calculated, but taken as 0.1 eV. The transitions between bands are smeared by 0.1 eV, and their lifetimes, which would smooth peaks and dips, are left out.", "A reflectance is a flat surface's at normal incidence, and the colour is that of its mirror reflection in daylight. They and ε are means over polarisations. The film is free-standing and has that mean ε, and the sunlight is AM1.5G. The sphere is far smaller than the wavelength, and a value for a range is a mean over photon energy. The dip is the lowest clear local minimum from 390 to 750 nm, and its place is only rough.", "r²SCAN puts the filled d bands of Cu too high, so any transitions from them begin too low, in a true metal by some tenths of an eV. These are the figures of the magnetic order that is given, and can change much with that order. The plasma energy and colour can be far off if the moments are false.", "The lowest plasmon is taken as the first energy at which ε₁ rises through zero with an ε₂ under 2, or under 5 if that zero is sharp. The strongest peak of energy loss can lie far higher. Over 8 eV ε₁ often grazes zero, so the plasmon can be many eV wide, and another zero could have counted. Its energy hasn't been tested against measurement.", "The remaining notes are on the crystal's structure and ground state.", "r²SCAN can give a metal moments that are too large, or that the real one lacks, and can choose the wrong order."], "values": {"unscreened_plasma_energy_of_free_electrons_eV": 2.92, "least_unscreened_plasma_energy_over_polarisations_eV": 2.82, "polarisation_of_plasmon_and_onset": "none, as they are those of the mean ε", "lowest_plasmon_eV": 13.62, "interband_onset_eV": null, "reflectance_percent": {"450 nm": 40, "550 nm": 45, "633 nm": 40, "650 nm": 42}, "permittivity_at_633_nm": {"ε1": 3.3, "ε2": 12}, "dip_in_reflectance": {"wavelength_nm": 620, "reflectance_percent": 40}, "interband_ε2": {"0.5 eV": 44, "0.75 eV": 30, "1 eV": 23, "1.25 eV": 19, "1.5 eV": 12, "2 eV": 11, "3 eV": 10, "5 eV": 5.5}, "colour_CIELAB": {"L*": 72, "a*": -6, "b*": 4, "C*": 7}, "sunlight_absorbed_by_an_opaque_piece_percent": 51, "daylight_through_a_10_nm_film_percent": 33, "width_of_hyperbolic_range_eV": 0.0, "absorption_of_a_small_sphere_in_water_um2_per_um3": {"400 to 700 nm": 19, "700 to 1350 nm": 8.6}, "mean_interband_ε2_from_800_to_2500_nm": 24}, "structure": {"cell": {"a": 4.913, "c": 3.872}, "sites": [["Y", "2e", 0, 0.5, 0.5], ["Mn", "1a", 0, 0, 0], ["Cu", "1c", 0.5, 0.5, 0], ["C", "1b", 0, 0, 0.5]], "relaxed_in": "r²SCAN", "starting_structure": "a calculated one from the Alexandria database"}, "ground_state": {"method": "r²SCAN", "program": "dft", "energy_above_hull_meV_per_atom": 16, "magnetic_order": "antiferromagnetic"}, "notes_on_the_results": {"notes": ["The free electrons' plasma energy is 2.92 eV (2.8 across c and 3.1 along c). The mean ε₁ first rises through zero at 1.54 eV, but with an ε₂ of 11 that is too damped to count as a plasmon. The lowest zero that is sharp, or has little loss, is the plasmon at 13.62 eV.", "The mean ε₂ of the transitions between bands is already over 1 at 0.3 eV, the lowest energy that is looked at, so no onset is given. A clear window, in which it stays under 1 just above the plasmon, is looked for only where the plasmon lies under 5 eV.", "At 633 nm, depending on the polarisation, it reflects 39% across c and 43% along c, a contrast of 5 points by the unrounded values.", "The absorption of a small sphere of it in water has no strong, clear peak between 0.5 and 5 eV, but rises to 80 μm² per μm³ by 5 eV. The sphere's plasmon needs ε₁ near −3.5 and a small ε₂.", "From 3.21 eV to 3.91 eV, ε₁ is negative for one polarisation and positive for another, and that is the widest of several such stretches. But to count as hyperbolic it has to be larger in size than ε₂ in both, and no such range is 0.05 eV wide. Within that stretch it comes nearest at 3.56 eV, where ε is 1.9 + 8.5i across c and −2.6 + 8.8i along c."]}, "run_times": {"this_property": ["r²SCAN single point with independent-particle optics (10 atoms, 490 k-points, 245-point k-mesh for the optics, 146 bands, k·p interpolation between the k-points, spin-polarised): 48 s on 16 vCPUs (AMD EPYC)."]}}